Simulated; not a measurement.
{"formula": "LiGe2N3", "space_group": "Cmc2_1", "property": "surface energy and band edges", "of": {"face": "(1 1 0)", "termination": "LiGeN, with N at 0.18 Å beneath it as cut"}, "method": {"name": "r²SCAN on a slab, with HSE06 for the band edges that are marked so", "program": "dft", "known_error": "In our tests on ten faces, ionisation energies were on average 0.4 eV off in HSE06 and 0.8 in r²SCAN, and up to 1.1 and 1.7 too low (MgO), and seven faces' affinities 0.3 and 0.4 eV off on average, and up to 0.9 and 1.2; the surface energy is untested."}, "notes": ["The band edges are the crystal's own, and leave out the face's states in the gap.", "The cut breaks 7.2 Ge–N (1.87 Å) and 7.2 Li–N (2.04 Å) bonds per nm², for the two new faces together.", "The slab is bare and stoichiometric. A learned potential (PET-OMat) chose its cut and starting positions, from which r²SCAN relaxed it, with its middle held. A reconstruction may have been missed.", "The remaining notes are on the crystal's structure and ground state.", "The gap in r²SCAN is typically 20 to 30% too narrow, by our tests."], "structure": {"cell": {"a": 9.542, "b": 5.514, "c": 5.046}, "sites": [["Li", "4a", 0, 0.158, 0], ["Ge", "8b", 0.1635, 0.3332, 0.4952], ["N", "4a", 0, 0.2016, 0.5971], ["N", "8b", 0.1874, 0.3518, 0.1269]], "relaxed_in": "r²SCAN", "starting_structure": "a calculated one from the Materials Project", "slab": {"atoms": 60, "thickness_A": 23.9, "surface_cell": {"a": 5.05, "b": 5.51, "gamma": 90.0}}}, "values": {"surface_energy_J_per_m2": 1.52, "ionisation_energy_eV": 6.0, "electron_affinity_eV": 2.51, "ionisation_energy_hse06_eV": 6.52, "electron_affinity_hse06_eV": 2.14, "gap_at_face_eV": 3.03, "filled_surface_states_above_valence_top_eV": 0.11, "empty_surface_states_below_conduction_bottom_eV": 0.34, "tensile_surface_stress_averaged_over_directions_N_per_m": -0.8, "outer_atoms_move_out_from_slab_middle_A": {"Ge": -0.31, "N": -0.02, "Li": 0.01}}, "ground_state": {"method": "r²SCAN", "program": "dft", "energy_above_hull_meV_per_atom": 0, "magnetic_order": "none"}, "run_times": {"this_property": ["The learned potential PET-OMat, first guess at the structure, which DFT may not use (12 atoms): 7 s on 4 vCPUs (AMD EPYC).", "The learned potential PET-OMat, screening and relaxations of candidate slabs, 4 runs (at most 128 atoms): from 99 s (1 face) to 9.1 min (12 faces) on 16 vCPUs (AMD EPYC), summing to 16 min.", "r²SCAN relaxation in a fixed cell, 2 runs (cell with vacuum): 41 s (48 atoms, 8 k-points, 6 steps) and 73 s (36 atoms, 12 k-points, 5 steps) on 4 vCPUs.", "r²SCAN single point, 4 runs: from 12 s (12 atoms, 108 k-points) to 48 s (48 atoms, 12 k-points, cell with vacuum) on 4 vCPUs (Intel Xeon), summing to 1.8 min.", "r²SCAN relaxation in a fixed cell, 4 runs (cell with vacuum): from 14 s (36 atoms, 12 k-points, 5 steps) to 28 s (72 atoms, 8 k-points, 5 steps) on 16 vCPUs (AMD EPYC), summing to 91 s.", "r²SCAN single point, 6 runs: from 12 s (12 atoms, 1,300 k-points) to 56 s (48 atoms, 100 k-points, cell with vacuum) on 16 vCPUs (AMD EPYC), summing to 2.6 min.", "r²SCAN single point, 6 runs: from 9 s (12 atoms, 80 k-points) to 41 s (36 atoms, 16 k-points, cell with vacuum) on 4 vCPUs (AMD EPYC), summing to 2.3 min.", "r²SCAN single point with band energies, 3 runs (cell with vacuum): from 45 s (60 atoms, 16 k-points, bands at 28 k-points) to 56 s (72 atoms, 12 k-points, bands at 18 k-points) on 16 vCPUs (AMD EPYC), summing to 2.5 min.", "r²SCAN single point with band energies, 2 runs (12 atoms, bands at 1 k-point): 7 s (48 k-points) and 8 s (64 k-points) on 4 vCPUs (AMD EPYC).", "HSE06 single point with band energies (12 atoms, 48 k-points, bands at 2 k-points): 17 s on 16 vCPUs (AMD EPYC).", "HSE06 single point, 3 runs (cell with vacuum): from 45 s (36 atoms, 9 k-points) to 56 s (48 atoms, 6 k-points) on 16 vCPUs (AMD EPYC), summing to 2.5 min.", "Together these used 7.1 vCPU-hours.", "These runs were for 4 cuts of its faces together."]}}